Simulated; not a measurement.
{"formula": "TmOI", "space_group": "P4/nmm", "property": "point defect", "of": {"defect": "Eu on Tm's site"}, "method": {"name": "r²SCAN+rVV10 supercell at one k-point, searched from several starting structures in PBEsol, relaxed in VASP, given its energies by single points in our DFT code, corrected for its size, and set against HSE06's band edges", "program": "VASP 6.6.1 for the supercells' structures, with our DFT code for their energies, our DFT code for the band edges and the permittivity, and pydefect 0.10.1 for the correction", "known_error": "Levels of a 4f shell weren't checked against measurement, but in r²SCAN Eu's lay 1.1 and 2.9 eV nearer the valence band, in two crystals, than an empirical model of spectra puts them; formation energies were 0.5 eV off for Schottky and Frenkel pairs, nearly all in halides, and a like calculation of neutral oxygen vacancies was 0.8 eV off. All those tests but the oxygen vacancies' had VASP's energies for the supercells, and not our DFT code's. The cells weren't relaxed again in our DFT code, which would usually change the energies only slightly. A capture's relaxation and emission peak are more sensitive to that."}, "notes": ["Charges from +2 to −2 were calculated, in a supercell of 48 atoms whose images lie 10.9 Å apart. There, at one mean-value k-point, away from Γ, VASP relaxed 15 defect structures with PBEsol, and then, with r²SCAN+rVV10, the best at each charge that the defect held. A relaxation stops, often at its first step in the second functional, once it is predicted to gain under 4 meV more in the first or 8 meV in the second, and that gain is counted. One that runs out of steps may have up to 50 meV left. The size correction (after Kumagai and Oba) uses a static permittivity of 5.8 to 15.6 by axis.", "The competing phases have Tm only as trivalent, so a real phase with another valence could raise the defect's least cost.", "Where Eu has a partly filled d or f shell, its levels are less sure, since r²SCAN misplaces such a shell. Spin–orbit coupling is left out, though it is strong in the f shell of Eu.", "The remaining notes are on the crystal's structure and ground state.", "Tm is calculated as trivalent, with its 4f electrons held in the core, so their moment and levels are left out. Its PAW file is pslibrary's, regenerated with an added f projector that was set by agreement with VASP.", "Tm's empty 4f level may really lie below the conduction band, and narrow the gap.", "The gap in r²SCAN+rVV10 is usually too narrow, unless a real 4f level lies inside it.", "With spin–orbit coupling a gap in r²SCAN+rVV10 is usually too narrow, so it needn't be nearer the real one than the gap without.", "The ground state's values with spin–orbit coupling are our DFT code's without it, plus the changes that VASP finds in r²SCAN, since our DFT code can't add it with our PAW files that hold 4f electrons in the core."], "caution": "The crystal's structure or ground state is in some doubt; see the notes after the results.", "values": {"host_band_gap_eV": 4.27, "stable_charges": [0, -1], "transition_levels": [{"charges": "0/-1", "above_valence_band_eV": 1.91, "below_conduction_band_eV": 2.37}], "formation_energy_with_fermi_level_at_valence_band_top_eV": {"0": 0.84, "-1": 2.75}, "formation_energy_with_fermi_level_in_mid_gap_eV": 0.61, "growth_for_these_energies": {"favours_the_defect": "most", "chemical_potentials_from_elements_at_0_K_eV": {"Eu": -3.45, "Tm": -4.32}, "in_equilibrium_with": ["I₂ gas at 1000 K and 1 bar", "solid Tm₂O₃ from the Materials Project", "solid EuI₂ from the Materials Project"]}, "unpaired_electrons_outside_4f_shells": {"0": 6, "-1": 7}, "capture_of_a_carrier": {"charge_before": 0, "captures": "electron", "zero_phonon_line_eV": 2.37, "relaxation_energy_eV": null, "mean_phonon_energy_meV": null, "huang_rhys_factor": null, "classical_barrier_to_nonradiative_capture_eV": null, "emission_peak_if_radiative_eV": null, "emission_width_at_300_K_eV": null}}, "structure": {"origin_choice": 2, "cell": {"a": 3.85, "c": 9.156}, "sites": [["Tm", "2c", 0.25, 0.25, 0.1155], ["O", "2a", 0.75, 0.25, 0], ["I", "2c", 0.25, 0.25, 0.6786]], "relaxed_in": "r²SCAN+rVV10", "starting_structure": "a measured one from the Crystallography Open Database"}, "ground_state": {"method": "r²SCAN+rVV10", "program": "our DFT code", "energy_above_hull_meV_per_atom": 0, "magnetic_order_without_4f_moments": "none"}, "notes_on_the_results": {"notes": ["Aligned by the mean electrostatic potential, HSE06's valence-band top lies 0.34 eV below r²SCAN+rVV10's, and its conduction-band bottom 0.23 eV above r²SCAN+rVV10's, whose gap is 3.70 eV with the supercell's settings. These values leave out spin–orbit coupling, which narrows the ground state's gap by 0.22 eV. The 4f electrons of Tm are held in the core, so any band edge, level or trapping that they would bring is left out. Unless it is said below, a deep level stays put while those edges move, so its depth changes by that edge's shift.", "The formation energies and levels are from single points in our DFT code with r²SCAN+rVV10, at the same k-point, on the structures that VASP relaxed: the perfect cell's and the defect's at charges of 0 and −1. The elements' energies are our DFT code's too, as the chemical potentials are. The structures, the spins, the orbitals that decide which states count and the relaxation that follows a capture are VASP's. So are r²SCAN's own gap and band edges above. Any other structure's energy is VASP's, plus the two codes' difference at the nearest of those charges. Our DFT code holds the 4f electrons of Tm in the core too, with an f projector that was set by agreement with VASP.", "At a charge of 0, with six unpaired electrons and 96% of the atoms' spin on one Eu, it has 4 O at 2.33 Å and 4 I at 3.29 Å, where Tm had 4 O at 2.20 Å and 4 I at 3.31 Å. At a charge of −1, with seven unpaired electrons and 98% of the atoms' spin on one Eu, it has 4 O at 2.41 Å and 4 I at 3.29 Å, where Tm had 4 O at 2.20 Å and 4 I at 3.31 Å, and lies 0.3 Å off the site.", "At a charge of 0 the defect can capture an electron from the conduction-band bottom, which frees 2.37 eV. The energy that the atoms then give to phonons is uncertain, since before they move the captured carrier may lie partly in a band, so it isn't given, and nor is what follows from it. Any error in HSE06's gap passes into these energies. Transitions within Eu's own d or f shells weren't calculated.", "I₂ and O₂ are taken as no richer than at 1000 K and 1 bar, and all else is at 0 K. With the Fermi level less than 1.52 eV below the conduction-band bottom its energy is below zero, so it would form until it had pushed the Fermi level back.", "Each charge's spin was set by Hund's rule. An electron that might trap itself beside it wasn't sought. Only the nearest neighbours are listed, so longer bonds may be left out. HSE06 often makes so wide a gap too narrow, by a few tenths of an eV or, in the widest, by over 2 eV, so levels may lie further from one edge or both than is given, and one just inside the true gap may be missed. The edges' error also passes into the formation energies of charged states, and of those with a shallow or localised carrier.", "The remaining notes are on the crystal's structure and ground state.", "Learned potentials relaxed some other structures of this formula and put them higher, and DFT didn't calculate them, so one may still be lower.", "The ground state's band edges weren't searched for again with spin–orbit coupling, so its gap with that may be too wide."]}, "run_times": {"this_property": ["Our DFT code, r²SCAN single point, 2 runs (6 atoms): 8 s (294 k-points) and 10 s (72 k-points) on 4 vCPUs (Intel Xeon).", "Our DFT code, r²SCAN single point with band energies, 3 runs (6 atoms): from 6 s (72 k-points, bands at 13 k-points) to 8 s (72 k-points, bands at 65 k-points) on 4 vCPUs (Intel Xeon), summing to 20 s.", "Our DFT code, HSE06 single point with band energies (6 atoms, 36 k-points, bands at 1 k-point): 10 s on 16 vCPUs (AMD EPYC).", "Our DFT code, r²SCAN DFPT Γ-point phonons, permittivity and Born charges with their ground state (6 atoms, 72 k-points, 480-point k-mesh for the field's response in a reduced basis, 1,536-point k-mesh for the sum of the electric susceptibility): 11 min on 4 vCPUs (Intel Xeon).", "pydefect, finite-size charge corrections, 17 runs: 1 to 3 s each on 4 vCPUs, summing to 37 s.", "Our DFT code, r²SCAN+rVV10 single point, 3 runs (48 atoms, 1 k-point): from 25 s to 45 s (spin-polarised) on 16 vCPUs (Intel Xeon), summing to 1.8 min.", "Our DFT code, r²SCAN+rVV10 single point with band energies (6 atoms, 128 k-points, bands at 4 k-points): 7 s on 16 vCPUs (Intel Xeon).", "Its runs, timed or not, include those on the perfect crystal, and any on an element, but not those behind its hull of competing phases."]}}